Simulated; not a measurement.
{"formula": "Nb3GaSi", "space_group": "Cmmm", "property": "Bader charges", "method": {"name": "r²SCAN, with Bader's analysis of the density", "program": "our DFT code", "known_error": "In our tests on over 100 crystals, our DFT code's and VASP's mean charges of an element differed by 0.01 e in the median, and by about 0.3 e at most, in perchlorates, where our DFT code's match a calculation with all the electrons."}, "notes": ["Sites are numbered by element in the order of the structure's list, and are given only where an element's atoms differ by 0.05 e or more.", "A Bader charge is not an oxidation state: in a salt it's usually smaller, and in an alloy it also counts how the atoms share the space.", "Our own script averages the atoms' charges, and gives any maximum of the density on a bond between two like atoms of a non-metal or metalloid to those atoms.", "Electrons between the atoms, as in an electride, count as an atom's unless the density has a maximum there."], "values": {"mean_charges_e": {"Nb": 0.71, "Ga": -0.94, "Si": -1.2}, "charges_of_unlike_sites_e": {"Nb1": 0.6, "Nb2": 0.8, "Nb3": 0.73}, "mean_basin_volumes_Å3": {"Nb": 16.0, "Ga": 16.8, "Si": 16.8}}, "structure": {"cell": {"a": 9.596, "b": 9.717, "c": 3.495}, "sites": [["Nb", "4e", 0.25, 0.25, 0], ["Nb", "4h", 0.1668, 0, 0.5], ["Nb", "4j", 0, 0.3179, 0.5], ["Ga", "4g", 0.3731, 0, 0], ["Si", "4i", 0, 0.1248, 0]], "relaxed_in": "r²SCAN", "starting_structure": "a calculated one, made by putting other elements into a structure from the Materials Project or the Crystallography Open Database and relaxing it with the learned potential PET-OMat"}, "ground_state": {"method": "r²SCAN", "program": "our DFT code", "energy_above_hull_meV_per_atom": 2, "magnetic_order": "none"}, "run_times": {"this_property": ["Our DFT code, r²SCAN single point with Bader charges (10 atoms, 528 k-points): 38 s on 4 vCPUs (AMD EPYC)."]}}